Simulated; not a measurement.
{"material": "amorphous SiO₂/largely crystalline HfO₂ with an oxide layer of 50% Nb and 50% Ti", "family": "dipole layers between amorphous silica and largely crystalline hafnia", "design": {"dopant": "Nb", "codopant": "Ti", "share": 50}, "added_cations_1e14_per_cm2": {"Nb": 3.63, "Ti": 3.63}, "method": "Learned potentials made this structure. NEP89 quenched the two films, and PET-MAD relaxed them, and then, with every mass set to 25 u, melted the middle of the stack at 5000 K, held it at 3200 K for 4.5 ps, cooled it to 1400 K in 9 ps and then to 100 K, and relaxed it. r²SCAN at 500 eV (PAW, Γ point, dipole correction) then relaxed it for up to 12 steps, towards 0.12 eV/Å. Atoms tagged 0 stayed where the potentials put them, and those tagged 2 moved as one body. The undoped stacks' and crystalline oxides' values were calculated beforehand in the DFT code, with the same PAW files. A threshold shift is the vacuum step of a blank, which is the same stack with a layer of HfO₂, less this stack's.", "check_against_measurements": "This method missed its check: for six elements, differences between mean shifts were 0.32 V off, where 0.25 was allowed and predicting no change gives 0.44. That supports a large change's direction, and not its size. The other quantities are unchecked. No measured shift was compared for Nb. Measured with Ti alone, in other stacks: about +0.25 V for 1 nm of its oxide (Maeng et al., Applied Physics Letters 96, 082905, 2010).", "limits": "There is no silicon channel, gate metal or fixed charge, and the layer was put at the interface by hand. The potentials have no explicit long-range electrostatics. PET-MAD's energies favour large dipoles more than r²SCAN's do, so it probably exaggerates differences between layers. The slab's free faces can set its gap. The melt's height is fixed by an assumed volume for each oxide, which the added thickness mostly repeats.", "note": "This is one small glass. Its step scatters from glass to glass by 0.6 to 1.2 V, depending on the layer, so only the mean of many is a prediction. A state's shares are as the DFT code divides it among the atoms, and another division would give other shares.", "zero_of_the_shifts": "The blank only adds HfO₂ to HfO₂, which should shift nothing, yet its vacuum step lies 0.26 ± 0.05 V from that of the stack with no layer, for an unknown cause. So the zero of these shifts is unsure by about that much, and those from the blank were mostly more negative than the measured ones. This layer's mean shift is negative from the blank and positive from the stack with no layer, so the calculation doesn't show which way it moves a threshold.", "threshold_shift_of_all_cells_V": {"mean": -0.101, "standard_error": 0.06, "cells": 127, "mean_from_the_stack_with_no_layer": 0.162}, "r2SCAN": {"vacuum_step_hafnia_less_silica_eV": -2.245, "slab_gap_eV": 3.389, "highest_filled_state_shares": {"O": 0.96, "Si": 0.03, "Hf": 0.01, "Ti": 0.0, "Nb": 0.0}, "lowest_empty_state_shares": {"O": 0.21, "Si": 0.0, "Hf": 0.04, "Ti": 0.68, "Nb": 0.07}, "threshold_shift_V": 0.652, "largest_force_left_eV_per_angstrom": 0.096, "dopants": {"Nb": {"effective_coordination_number": 4.53, "oxygen_bond_angstrom": 1.904, "share_of_its_oxygens_on_Si": 0.33, "share_of_its_oxygens_on_Hf": 0.39}, "Ti": {"effective_coordination_number": 4.3, "oxygen_bond_angstrom": 1.861, "share_of_its_oxygens_on_Si": 0.18, "share_of_its_oxygens_on_Hf": 0.53}}, "Si_O_Si_bridges": 41, "oxygens_on_one_Si": 14, "O_O_bonds": 0}, "structure_from_the_learned_potentials": {"cell_angstrom": [10.5, 10.5, 29.0], "elements": "O O O Si O O Si O O Si Si Si O O Si Si O Si O Si O Si Si Si O O Si O Si O O O Si Si O O Si O O Si O O Si O O O O O O O O O O Si O Si Si O O Si O O O O O O O O Si O O O O O O O Hf Hf Hf Hf Hf Hf O Hf O Hf O O O O Hf O Hf O O O Hf O O Hf O O O O O O Hf Hf O O O O Hf Hf O O O O O O O O O O Hf O O O O O Hf Hf Hf Hf O Hf O Hf O O O O O Hf O O O O O Ti O O Nb Ti O O O Ti O O Nb O O O Nb Nb O O Ti O", "tags": "10010000100000111011110111110010001010000100001011110011000110000111010121122221211111121222112222112211111121212121211121222121221122221212122111111111111111111111111111", "positions_angstrom": [[8.416, 8.415, 10.832], [1.394, 6.51, 7.267], [8.62, 4.161, 5.01], [0.538, 6.857, 10.74], [8.257, 10.079, 8.549], [5.277, 7.773, 5.481], [3.845, 8.242, 6.049], [9.301, 0.424, 6.448], [5.002, 8.429, 9.9], [4.896, 7.31, 8.76], [1.675, 0.043, 8.635], [8.517, 4.153, 8.137], [9.757, 8.275, 7.181], [2.667, 0.768, 7.598], [8.058, 9.901, 10.15], [8.8, 2.554, 12.95], [9.852, 1.391, 13.356], [6.628, 7.547, 6.335], [4.386, 5.962, 9.476], [2.575, 0.174, 11.714], [4.024, 1.984, 9.683], [7.007, 9.296, 17.106], [4.367, 3.67, 6.052], [5.403, 9.304, 11.2], [6.568, 10.332, 10.644], [8.211, 2.697, 11.448], [7.281, 3.731, 10.583], [0.549, 8.375, 11.291], [2.022, 5.938, 5.884], [6.277, 7.185, 7.902], [9.642, 9.116, 13.324], [3.202, 4.806, 5.918], [3.911, 0.792, 6.588], [8.727, 9.536, 7.099], [6.392, 2.845, 9.513], [3.847, 7.892, 7.653], [9.665, 9.101, 11.709], [3.892, 2.138, 5.63], [4.679, 3.568, 7.642], [0.535, 7.675, 7.987], [0.061, 2.708, 6.178], [1.548, 0.647, 15.577], [7.195, 4.681, 5.68], [7.486, 8.92, 6.267], [1.434, 8.998, 8.231], [0.747, 5.16, 5.168], [5.364, 1.855, 18.691], [3.81, 9.864, 5.807], [10.413, 6.933, 9.269], [9.321, 0.067, 10.996], [9.605, 10.356, 15.81], [2.678, 1.789, 11.933], [7.202, 4.192, 7.218], [10.064, 4.243, 5.829], [6.565, 4.792, 11.582], [3.491, 5.697, 10.828], [5.148, 2.332, 8.57], [7.341, 6.294, 5.619], [0.371, 0.977, 8.434], [3.816, 2.6, 11.155], [2.072, 10.484, 10.187], [2.702, 7.331, 5.295], [9.688, 4.899, 7.28], [8.979, 2.593, 8.254], [5.714, 4.137, 5.202], [2.026, 6.298, 10.608], [3.368, 4.117, 11.025], [8.233, 4.663, 9.626], [9.943, 1.676, 7.302], [4.15, 6.334, 12.131], [5.21, 1.019, 7.583], [4.092, 10.055, 11.778], [9.977, 0.88, 23.99], [1.543, 8.686, 15.284], [9.932, 9.404, 20.305], [1.228, 3.273, 21.974], [2.98, 4.691, 22.456], [1.228, 2.028, 23.562], [8.234, 7.273, 23.566], [6.036, 6.412, 12.669], [6.48, 4.692, 22.455], [8.412, 3.021, 19.815], [0.018, 6.598, 16.887], [10.057, 5.688, 18.626], [3.799, 7.103, 19.727], [4.772, 4.676, 16.162], [6.536, 4.199, 20.24], [8.239, 8.522, 21.983], [8.313, 9.662, 18.09], [1.23, 5.801, 22.175], [9.981, 9.937, 22.468], [1.231, 8.522, 21.982], [1.277, 3.105, 19.867], [9.926, 4.427, 20.332], [9.984, 8.569, 23.945], [2.979, 8.571, 23.938], [8.229, 2.026, 23.56], [2.978, 3.323, 23.931], [6.392, 7.252, 20.303], [6.598, 5.826, 18.956], [9.978, 3.322, 23.936], [4.729, 0.552, 22.172], [3.016, 9.652, 20.294], [0.93, 6.809, 19.566], [6.507, 9.882, 20.399], [3.025, 5.882, 16.482], [4.846, 8.728, 19.856], [2.746, 5.946, 18.648], [4.731, 5.805, 22.167], [1.201, 4.434, 18.325], [6.477, 3.322, 23.926], [2.876, 4.577, 20.327], [2.977, 9.939, 22.465], [8.034, 8.639, 19.894], [2.984, 6.128, 23.984], [7.503, 8.214, 16.002], [8.231, 0.549, 22.176], [6.358, 5.824, 16.965], [6.291, 3.126, 16.178], [2.89, 2.063, 19.738], [2.979, 0.882, 23.987], [8.536, 5.028, 15.681], [1.227, 0.55, 22.177], [4.727, 3.279, 21.972], [6.479, 9.94, 22.464], [8.314, 4.435, 18.306], [6.481, 6.129, 23.983], [3.82, 2.95, 16.716], [8.235, 3.273, 21.974], [8.232, 5.802, 22.172], [9.548, 0.81, 17.601], [4.493, 3.227, 19.82], [4.728, 2.028, 23.556], [4.732, 7.275, 23.562], [9.98, 6.127, 23.988], [9.981, 4.688, 22.46], [7.517, 2.436, 13.946], [1.231, 7.274, 23.567], [8.028, 6.493, 13.614], [6.482, 8.571, 23.936], [4.804, 1.185, 14.8], [4.73, 8.527, 21.98], [6.477, 0.882, 23.985], [1.294, 8.82, 19.643], [5.988, 8.53, 18.13], [0.772, 6.131, 14.319], [9.548, 2.461, 16.391], [5.696, 6.186, 14.659], [10.164, 1.948, 19.446], [9.686, 5.64, 13.441], [10.123, 5.984, 11.744], [3.713, 0.001, 17.27], [1.472, 6.922, 15.838], [8.121, 3.461, 16.58], [4.576, 3.965, 14.263], [6.038, 8.337, 12.316], [7.932, 1.92, 18.265], [7.352, 6.504, 15.445], [0.843, 10.272, 18.15], [6.43, 0.181, 16.574], [4.905, 1.419, 16.913], [5.185, 2.368, 12.032], [2.176, 8.068, 17.752], [8.454, 6.892, 18.935], [0.188, 10.49, 14.272], [5.589, 2.49, 13.86], [4.628, 4.824, 18.455], [9.615, 3.891, 13.333], [2.062, 9.902, 16.764], [1.604, 10.214, 12.901]]}, "structure_after_r2SCAN": {"cell_angstrom": [10.5, 10.5, 29.0], "elements": "O O O Si O O Si O O Si Si Si O O Si Si O Si O Si O Si Si Si O O Si O Si O O O Si Si O O Si O O Si O O Si O O O O O O O O O O Si O Si Si O O Si O O O O O O O O Si O O O O O O O Hf Hf Hf Hf Hf Hf O Hf O Hf O O O O Hf O Hf O O O Hf O O Hf O O O O O O Hf Hf O O O O Hf Hf O O O O O O O O O O Hf O O O O O Hf Hf Hf Hf O Hf O Hf O O O O O Hf O O O O O Ti O O Nb Ti O O O Ti O O Nb O O O Nb Nb O O Ti O", "tags": "10010000100000111011110111110010001010000100001011110011000110000111010121122221211111121222112222112211111121212121211121222121221122221212122111111111111111111111111111", "positions_angstrom": [[8.395, 8.433, 10.845], [1.394, 6.51, 7.267], [8.62, 4.161, 5.01], [0.556, 6.901, 10.752], [8.257, 10.079, 8.549], [5.277, 7.773, 5.481], [3.845, 8.242, 6.049], [9.301, 0.424, 6.448], [4.99, 8.426, 9.91], [4.896, 7.31, 8.76], [1.675, 0.043, 8.635], [8.517, 4.153, 8.137], [9.757, 8.275, 7.181], [2.667, 0.768, 7.598], [8.044, 9.916, 10.142], [8.763, 2.629, 12.983], [9.827, 1.463, 13.347], [6.628, 7.547, 6.335], [4.391, 5.957, 9.466], [2.568, 0.209, 11.705], [4.025, 2.003, 9.689], [6.944, 9.494, 17.083], [4.367, 3.67, 6.052], [5.388, 9.336, 11.186], [6.55, 10.356, 10.614], [8.208, 2.735, 11.47], [7.281, 3.753, 10.584], [0.527, 8.412, 11.318], [2.022, 5.938, 5.884], [6.277, 7.185, 7.902], [9.616, 9.191, 13.33], [3.202, 4.806, 5.918], [3.911, 0.792, 6.588], [8.727, 9.536, 7.099], [6.387, 2.854, 9.528], [3.847, 7.892, 7.653], [9.638, 9.139, 11.712], [3.892, 2.138, 5.63], [4.679, 3.568, 7.642], [0.535, 7.675, 7.987], [0.061, 2.708, 6.178], [1.546, 0.811, 15.564], [7.195, 4.681, 5.68], [7.486, 8.92, 6.267], [1.434, 8.998, 8.231], [0.747, 5.16, 5.168], [5.332, 2.048, 18.723], [3.81, 9.864, 5.807], [10.425, 6.952, 9.285], [9.303, 0.091, 10.983], [9.614, 10.49, 15.816], [2.65, 1.82, 11.91], [7.202, 4.192, 7.218], [10.064, 4.243, 5.829], [6.583, 4.813, 11.601], [3.503, 5.724, 10.823], [5.148, 2.332, 8.57], [7.341, 6.294, 5.619], [0.371, 0.977, 8.434], [3.789, 2.638, 11.147], [2.062, 10.481, 10.189], [2.702, 7.331, 5.295], [9.688, 4.899, 7.28], [8.979, 2.593, 8.254], [5.714, 4.137, 5.202], [2.057, 6.384, 10.637], [3.323, 4.148, 11.019], [8.236, 4.674, 9.624], [9.943, 1.676, 7.302], [4.202, 6.348, 12.112], [5.21, 1.019, 7.583], [4.083, 10.089, 11.775], [9.894, 1.062, 23.984], [1.468, 8.853, 15.277], [9.859, 9.593, 20.295], [1.144, 3.455, 21.968], [2.897, 4.873, 22.449], [1.144, 2.21, 23.556], [8.15, 7.455, 23.559], [6.074, 6.47, 12.65], [6.396, 4.874, 22.449], [8.333, 3.2, 19.803], [-0.051, 6.809, 16.89], [9.978, 5.872, 18.607], [3.716, 7.303, 19.708], [4.729, 4.85, 16.155], [6.465, 4.393, 20.254], [8.156, 8.704, 21.976], [8.245, 9.854, 18.079], [1.146, 5.983, 22.169], [9.897, 10.119, 22.462], [1.148, 8.704, 21.976], [1.198, 3.3, 19.86], [9.847, 4.608, 20.326], [9.9, 8.751, 23.938], [2.896, 8.753, 23.932], [8.145, 2.208, 23.554], [2.894, 3.505, 23.924], [6.301, 7.452, 20.272], [6.531, 6.002, 18.955], [9.895, 3.504, 23.929], [4.645, 0.734, 22.165], [2.928, 9.834, 20.292], [0.841, 6.992, 19.551], [6.433, 10.07, 20.396], [2.982, 6.05, 16.488], [4.765, 8.927, 19.831], [2.678, 6.126, 18.643], [4.647, 5.987, 22.161], [1.125, 4.626, 18.318], [6.393, 3.504, 23.92], [2.791, 4.771, 20.322], [2.894, 10.121, 22.458], [7.96, 8.83, 19.88], [2.9, 6.31, 23.977], [7.439, 8.401, 15.99], [8.148, 0.731, 22.17], [6.279, 6.035, 16.969], [6.225, 3.292, 16.178], [2.81, 2.262, 19.724], [2.895, 1.064, 23.98], [8.472, 5.19, 15.758], [1.143, 0.732, 22.171], [4.643, 3.461, 21.966], [6.395, 10.122, 22.457], [8.235, 4.614, 18.314], [6.397, 6.311, 23.976], [3.766, 3.124, 16.742], [8.151, 3.455, 21.968], [8.148, 5.984, 22.165], [9.51, 0.972, 17.59], [4.418, 3.41, 19.811], [4.644, 2.21, 23.55], [4.648, 7.457, 23.555], [9.896, 6.309, 23.981], [9.897, 4.87, 22.454], [7.476, 2.511, 13.976], [1.147, 7.456, 23.56], [8.046, 6.598, 13.631], [6.398, 8.753, 23.929], [4.712, 1.354, 14.846], [4.646, 8.709, 21.973], [6.393, 1.064, 23.978], [1.22, 8.996, 19.632], [5.91, 8.758, 18.107], [0.74, 6.257, 14.36], [9.519, 2.624, 16.389], [5.698, 6.313, 14.637], [10.09, 2.132, 19.444], [9.686, 5.729, 13.448], [10.153, 6.01, 11.755], [3.675, 0.158, 17.323], [1.425, 7.098, 15.858], [8.066, 3.593, 16.597], [4.553, 4.115, 14.265], [6.033, 8.395, 12.321], [7.888, 2.112, 18.232], [7.321, 6.67, 15.453], [0.796, 10.444, 18.145], [6.408, 0.4, 16.559], [4.846, 1.596, 16.936], [5.14, 2.434, 12.065], [2.102, 8.225, 17.737], [8.385, 7.076, 18.954], [0.172, 10.56, 14.254], [5.54, 2.616, 13.884], [4.569, 5.004, 18.459], [9.547, 3.977, 13.408], [2.019, 10.085, 16.752], [1.595, 10.273, 12.909]]}, "run_times": ["melt and quench of 2 cells with the learned potential PET-MAD, 64 runs (170 atoms): 3,146 to 6,176 s each on 4 vCPUs (AMD EPYC, Intel Xeon).", "r²SCAN relaxation, 128 runs (170 atoms): 121 to 944 s each on 16 vCPUs (AMD EPYC, Intel Xeon).", "HSE06 single point, 4 runs (170 atoms): 525 to 1,645 s each on 16 vCPUs (AMD EPYC, Intel Xeon)."]}